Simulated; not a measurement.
{"material": "amorphous Al₅₆Hf₂₉La₁₅ oxynitride with 13% N", "nominal_atomic_percent": {"Al": 22.01, "Hf": 11.4, "La": 5.89, "N": 7.89, "O": 52.81}, "how_its_cells_were_made": "The learned potential PET-MAD-S 1.6 cooled 6 melts of about 100 atoms (starting temperature 4100 to 4400 K) at 90 to 98 K/ps, with its pressure corrected to DFT's, to 45% of their starting temperature, and then to 300 K in a few ps. VASP, in r²SCAN+rVV10 without spin, then relaxed each glass's atoms and volume at 0 K. Springs kept the hot anions from pairing. So fast a quench leaves more disorder than a real glass has, and the composition may really crystallise or unmix.", "cell": "Number 3 of 6. One cell's values scatter about the glass's.", "atoms_in_the_cell": {"Al": 22, "Hf": 11, "La": 6, "N": 8, "O": 52}, "structure": {"method": "A learned potential's quench, last relaxed in r²SCAN+rVV10 by our DFT code.", "cubic_cell_side_angstrom": 10.756, "positions_angstrom": {"Al": [[10.63, 8.8, 6.47], [8.18, 9.14, 1.68], [5.82, 10.72, 2.71], [2.58, 1.3, 9.89], [1.01, 5.06, 0.35], [3.85, 7.25, 7.09], [7.88, 1.72, 4.49], [8.23, 1.11, 1.77], [6.92, 7.69, 6.63], [2.53, 5.82, 4.4], [10.28, 3.8, 5.43], [2.72, 0.75, 1.98], [8.03, 10.73, 7.05], [3.9, 5.97, 9.61], [4.94, 3.46, 9.19], [6.05, 6.52, 0.15], [7.78, 5.32, 4.94], [1.69, 3.16, 4.05], [8.07, 9.18, 4.75], [6.82, 5.63, 8.11], [8.5, 8.68, 8.74], [4.97, 1.26, 5.47]], "Hf": [[7.74, 2.95, 7.27], [3.36, 6.89, 1.47], [7.52, 3.57, 10.33], [9.35, 6.8, 0.57], [2.53, 10.41, 7.57], [9.78, 3.99, 2.16], [9.84, 5.71, 7.9], [6.39, 6.97, 2.94], [10.22, 6.84, 3.82], [4.95, 4.61, 5.68], [1.3, 7.57, 9.32]], "La": [[3.24, 9.06, 4.5], [10.75, 0.11, 3.91], [2.16, 3.15, 7.34], [5.78, 0.43, 10.08], [4.74, 3.52, 2.35], [10.28, 0.32, 9.72]], "N": [[8.05, 7.07, 7.99], [6.82, 4.73, 6.45], [2.8, 6.58, 8.36], [7.33, 7.49, 1.0], [10.74, 5.97, 9.8], [5.71, 5.2, 9.59], [9.79, 8.56, 4.84], [8.32, 4.38, 8.65]], "O": [[4.35, 4.03, 7.52], [1.39, 1.29, 8.55], [8.61, 0.2, 5.03], [3.68, 0.06, 9.25], [9.52, 5.6, 5.59], [7.11, 9.15, 3.23], [4.45, 0.53, 1.66], [9.46, 8.61, 10.22], [5.39, 5.74, 1.59], [8.89, 1.39, 7.78], [6.69, 1.42, 6.06], [4.52, 7.36, 10.57], [3.06, 5.36, 2.81], [9.19, 2.18, 2.95], [7.1, 9.37, 6.24], [9.37, 10.52, 1.84], [2.04, 10.32, 3.07], [2.59, 4.23, 5.16], [6.96, 10.5, 1.21], [1.43, 7.13, 4.19], [0.04, 4.09, 7.12], [3.7, 8.96, 6.83], [2.58, 2.33, 2.82], [8.45, 4.84, 0.78], [5.71, 2.9, 0.29], [4.96, 10.69, 4.29], [6.33, 2.45, 8.68], [5.54, 6.93, 7.38], [2.81, 5.26, 0.14], [0.28, 4.31, 3.82], [0.21, 7.38, 7.45], [6.07, 5.15, 3.96], [1.86, 7.74, 0.54], [7.25, 7.18, 4.95], [4.57, 7.91, 2.84], [8.61, 3.15, 5.29], [3.81, 6.49, 5.45], [1.23, 9.88, 6.0], [3.52, 1.1, 6.48], [1.72, 0.82, 0.53], [8.44, 1.91, 0.2], [4.89, 2.86, 4.72], [0.66, 2.27, 5.17], [7.38, 10.07, 8.78], [9.52, 7.97, 2.23], [3.38, 2.8, 9.6], [1.21, 9.5, 8.85], [6.86, 1.45, 3.04], [9.48, 9.64, 7.56], [0.06, 5.86, 1.74], [0.34, 3.5, 0.8], [8.57, 5.51, 3.28]]}}, "density": {"method": "The volume that VASP's r²SCAN+rVV10 gave after the learned potential's quench.", "known_error": "It was 4% from the measured density (root mean square) in 45 oxide glasses and dense films.", "g_per_cm3": 5.78}, "thermal_conductivity": {"method": "Calculated by the harmonic theory of Allen and Feldman, in r²SCAN+rVV10 without spin, by our plane-wave PAW DFT code. That relaxed the cell's atoms again at its volume, to 0.003 eV/Å, and found its force constants by perturbation theory, at 500 eV and Γ. They were interpolated to 4×4×4 wavevectors, with the long-ranged forces of the Born charges. A mode's diffusivity sums its couplings to the others by the heat flux, and we gave that sum's delta function a Gaussian's standard deviation of 1.3 meV, which is four spacings of the lower half of the modes. The modes have Bose–Einstein statistics, and the structure is frozen at every temperature. Anharmonicity, the long free paths of sound waves, any electrons' heat and a film's interfaces are left out.", "known_error": "It usually reads low, and it failed its check on films. For about 55 bulk oxide glasses at room temperature, it gave a median 0.8 of the measured value, and 0.65 to 1.1 for eight in ten. About a quarter of those were measured as diffusivities, which we multiplied by our own heat capacities. For 19 oxide and nitride films the median was 0.8 too, but that range was 0.5 to 1.6, and it predicted the changes between one laboratory's films no better than assuming none. In–Zn and In–Ga–Zn oxides read 0.45 to 0.75, and no oxide of Hf or Zr could be checked. Other temperatures are nearly unchecked, and the cold values can be much lower still, as Si₃N₄'s was at 100 K.", "at_300_k_w_per_m_k": 0.783, "along_x_y_and_z_at_300_k_w_per_m_k": [0.783, 0.75, 0.816], "by_temperature_w_per_m_k": {"100 K": 0.341, "150 K": 0.494, "200 K": 0.617, "250 K": 0.712, "300 K": 0.783, "400 K": 0.875, "500 K": 0.928, "600 K": 0.961}}, "dielectric_response": {"method": "Perturbation theory in r²SCAN+rVV10 by our DFT code, on a shifted 2×2×2 mesh, with the ions' part from the harmonic modes at Γ. One soft mode can dominate that part in a cell.", "known_error": "These weren't themselves checked against measurements. In 356 oxide cells both constants were a median 2% above those of a method in VASP, whose static constant erred by about 25% against measured oxides. That one was 1.6 to 1.8 times too high for five of nine films with much La or Zr, and only 0.4 to 0.6 of the four highest measured constants, those of Nb₂O₅, SrTa₂O₆, LaLuO₃ and a bismuth borate.", "electronic_dielectric_constant": 3.73, "static_dielectric_constant": 15.3, "mean_born_charges_e": {"Al": 2.76, "Hf": 4.56, "La": 4.19, "N": -2.61, "O": -2.22}}, "run_times": ["r²SCAN+rVV10 relaxation, perturbation theory with a field and Allen–Feldman sums in our DFT code (99 atoms): 533 s on 16 vCPUs (AMD EPYC)."]}